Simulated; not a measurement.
{"formula": "VCrMnSi", "space_group": "F-43m", "property": "relaxed structure and formation energy", "method": {"name": "r²SCAN", "program": "dft", "known_error": "On magnetic metals in our tests, it missed measured formation enthalpies by 0.08 eV per atom and volumes by 2% on average. Its competing phases and elements may have used any of our builds. Put on one zero, their energies agreed within 0.13 meV per atom in nine of ten, but about one magnetic run in fifty ended in another state."}, "notes": ["A learned potential took the relaxation's first steps, and DFT finished it. No distortion of lower symmetry was looked for, except any that an order of spins or orbitals brings, so the crystal may be unstable against one.", "The hull is built from a list of measured and predicted phases of these elements, in the same method. Most of those were relaxed by a learned potential and then loosely by DFT, which in a few left the potential's cell as it was.", "In our tests the cohesive energies of 22 transition metals missed by 0.4 eV per atom on average, and a compound carries its elements' errors in proportion.", "The states at the Fermi level are averaged over about 0.1 eV.", "Our list of phases has no other structure of this formula, so none was compared.", "r²SCAN puts the magnetic metals Cr, Fe and Co too low in energy beside many of their compounds, so one that has been made can seem unstable, most of all where that element is among its competing phases. In our tests, the formation energies of CoSb, Co₂P, Zr₂Co, HfCo₂, FeGe, FeSi and Cr₃Si lay about 0.1 to 0.2 eV per atom above measured ones, but those of Pt's alloys with Cr or Fe (CrPt₃, FePt, FePt₃ and Fe₃Pt) lay about as far below.", "r²SCAN can give a metal moments that are too large, or that the real one lacks, and can choose the wrong order."], "structure": {"cell": {"a": 5.728}, "sites": [["V", "4a", 0, 0, 0], ["Cr", "4c", 0.25, 0.25, 0.25], ["Mn", "4d", 0.75, 0.75, 0.75], ["Si", "4b", 0.5, 0.5, 0.5]], "relaxed_in": "r²SCAN", "before_relaxation": {"source": "a calculated one from the Open Quantum Materials Database", "space_group": "F-43m", "cell": {"a": 5.723}, "sites": [["V", "4a", 0, 0, 0], ["Cr", "4c", 0.25, 0.25, 0.25], ["Mn", "4d", 0.75, 0.75, 0.75], ["Si", "4b", 0.5, 0.5, 0.5]]}}, "values": {"formation_energy_eV_per_atom": -0.358, "energy_above_hull_meV_per_atom": 16, "cohesive_energy_eV_per_atom": 4.37, "band_gap_eV": 0.0, "states_at_fermi_level_per_eV_per_atom": 0.53, "unenhanced_sommerfeld_coefficient_mJ_per_K2_per_mol_of_atoms": 1.25, "density_g_per_cm3": 6.57, "volume_Å3_per_atom": 11.75, "magnetic_order": "ferrimagnetic", "kind_of_order_is_decided_in_this_method": true, "net_moment_μB_per_formula_unit": 2.0, "dimensions_of_bonding": 3, "is_polar": false, "nearest_neighbours_Å": {"Cr–Si": 2.48, "V–Cr": 2.48, "V–Mn": 2.48}, "neighbours": {"V": "4 Cr at 2.48 Å, 4 Mn at 2.48 Å and 6 Si at 2.86 Å", "Cr": "4 V at 2.48 Å, 4 Si at 2.48 Å and 6 Mn at 2.86 Å", "Mn": "4 V at 2.48 Å, 4 Si at 2.48 Å and 6 Cr at 2.86 Å", "Si": "4 Cr at 2.48 Å, 4 Mn at 2.48 Å and 6 V at 2.86 Å"}, "lowest_mixture_of_other_formulas": [{"formula": "VCr2Si", "space_group": "Fm-3m", "share_of_atoms": 0.5, "formation_energy_eV_per_atom": -0.346, "structure_is_by_analogy": true}, {"formula": "Mn2VSi", "space_group": "Fm-3m", "share_of_atoms": 0.5, "formation_energy_eV_per_atom": -0.402, "structure_is_from": "the Materials Project"}], "energy_above_that_mixture_meV_per_atom": 16}, "notes_on_the_results": {"notes": ["The formation energy is relative to bcc V, antiferromagnetic bcc Cr, antiferromagnetic δ-Mn (lower in r²SCAN than its usual form) and diamond Si."]}, "run_times": {"relaxation_and_ground_state": ["The learned potential PET-OMat, first guess at the structure, which DFT may not use (4 atoms): 10 s on 4 vCPUs (AMD EPYC).", "r²SCAN single point, 3 runs (4 atoms, spin-polarised): from 9 s (6×6×6 k-mesh) to 13 s (1,024 k-points, light settings) on 4 vCPUs (AMD EPYC), summing to 33 s.", "r²SCAN relaxation (4 atoms, 9×9×9 k-mesh, spin-polarised, 5 steps): 9 s on 4 vCPUs (AMD EPYC).", "r²SCAN relaxation, 4 runs (spin-polarised): from 10 s (4 atoms, 16×16×16 k-mesh, 4 steps) to 20 s (8 atoms, 392 k-points, 8 steps) on 16 vCPUs (AMD EPYC), summing to 55 s.", "r²SCAN single point, 17 runs: from 5 s (4 atoms, 1,024 k-points, light settings) to 39 s (8 atoms, 864 k-points, spin-polarised) on 4 vCPUs, summing to 4.2 min.", "r²SCAN single point with band energies, 2 runs (4 atoms, 16×16×16 k-mesh, spin-polarised): 16 s (bands at 5 k-points) and 19 s (bands at 145 k-points) on 4 vCPUs (AMD EPYC).", "Together these used 37 vCPU-minutes."]}}